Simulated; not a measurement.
{"material": "amorphous Sc₀.₈Ti₀.₂O₀.₉₇N₀.₄₂ on SiGe", "family": "amorphous insulators on silicon, germanium and other cubic channels", "design": {"channel": "SiGe", "host": "Sc", "guest": "Ti", "share": 0.2, "nitrogen": 0.3}, "what": "one periodic stack of amorphous Sc₀.₈Ti₀.₂O₀.₉₇N₀.₄₂ and SiGe(001), with two interfaces", "formula": "Sc43Ti11Ge44N27O62Si44", "method": "A stack is periodic, with two abrupt interfaces on SiGe(001), and has no native oxide, interlayer, hydrogen or fixed charge. The insulator has just enough extra anions to take the electrons of the faces' cut bonds. The channel is an unstrained, ordered cell of eight atoms, and not a random alloy. The insulator was melted and quenched between the faces by the learned potential PET-MAD, with every mass set to 25 u, under restraints that keep the channel whole, its back bonds free of anions, the anions apart and the film unpolarised. Then r²SCAN relaxed it for up to about eight steps at one k-point, with the channel's inner planes held, and lined up the two sides by the potentials at their atoms. The insulator's edges are medians over 6 cells of the glass alone, which PET-MAD quenched and r²SCAN relaxed. They are from PBE0 with 1/ε∞ of exact exchange, in one snapshot of PET-MAD's zero-point and 300 K vibrations. The channel's edges are HSE06's at r²SCAN's lattice, with the valence edge raised as spin–orbit coupling raises r²SCAN's. The code is our DFT code, but for the channel's lattice and spin–orbit shift and the glass's ε∞, which are VASP's.", "check_against_measurements": {"summary": "This method failed its check, against internal photoemission from one group on 12 channels and photoemission from seven groups on silicon. Between channels, a change in the insulator's conduction edge over the channel's valence edge was 0.68 eV off (root mean square), where 0.5 was allowed and predicting no change gives 0.70. A change of insulator was 0.69 eV off for electrons, against 0.64, and 0.87 for holes, against 0.92. Without silica, both were about twice as far off as predicting no change. Against internal photoemission, the conduction edges of insulators other than silica lay 0.5 eV too low on silicon, on average, and 0.5 eV too high on germanium. Barriers for holes were 0.7 eV too high on average, and Al₂O₃'s and HfO₂'s on silicon 0.9 to 2.3 eV too high. Nine of the alloy channels weren't compared, SiGe among them. The channel's gap, which the barrier for electrons subtracts, is unchecked, as are the density, the permittivity and the bonds.", "properties": {}}, "caveats": ["The potential feels no long-range field, and it sets where the ions near the interface end up, and so the interface's dipole. Melting eight pairs again in r²SCAN moved their mean barriers by up to 0.7 eV, and the standard errors leave that out.", "A stack has a gap if r²SCAN gives it over 0.3 eV at its one k-point. The others are averaged in, and the mean is unsound if they are the majority.", "By our own rule, a cell is partly crystallised if its cations' strongest Bragg peak is over half a perfect crystal's. Glassy ones have 0.15 to 0.4 of it, and some lie between.", "The hybrid's gaps of these glasses can miss those of real films by about 2 eV either way. Silica's is 9.9 eV against a measured 8.9 (Afanas'ev and Stesmans, 2000)."], "this_stack": {"electron_barrier_ev": 1.063, "hole_barrier_ev": 1.9, "r2scan_gap_at_one_k_point_ev": 0.978}, "mean_of_all_stacks": {"electron_barrier_ev": 1.303, "hole_barrier_ev": 1.661, "percent_with_a_gap": 90.0}, "partly_crystallised": false, "strongest_bragg_peak_of_the_cations": 0.227, "mean_atom_of_the_channel_faces": {"bonds_to_insulator_anions": 2.0, "bonds_to_insulator_cations": 0.188, "bonds_along_the_face": 0.0, "share_with_under_four_bonds": 0.0}, "largest_force_left_ev_angstrom": 0.236, "quench_ps": 13.8, "structure_from_learned_potential": {"lattice_angstrom": [[11.106, 0.0, 0.0], [0.0, 11.106, 0.0], [0.0, 0.0, 30.991]], "sites_fractional": [["Si", 0.0261, 0.0105, 0.4577], ["Ge", 0.2422, 0.2196, 0.4604], ["Si", 0.0138, 0.514, 0.4399], ["Ge", 0.2419, 0.7044, 0.4573], ["Si", 0.5186, 0.0188, 0.4505], ["Ge", 0.7953, 0.3166, 0.454], ["Si", 0.523, 0.5193, 0.4398], ["Ge", 0.7434, 0.717, 0.4491], ["Si", 0.1367, 0.3689, 0.4074], ["Ge", 0.3737, 0.1166, 0.4051], ["Si", 0.1297, 0.8702, 0.4108], ["Ge", 0.3756, 0.6223, 0.4004], ["Si", 0.6339, 0.3749, 0.4009], ["Ge", 0.8855, 0.1308, 0.4127], ["Si", 0.6299, 0.8775, 0.4086], ["Ge", 0.882, 0.6277, 0.3962], ["Si", 0.0066, 0.2497, 0.362], ["Ge", 0.2442, 0.996, 0.3604], ["Si", 0.01, 0.7585, 0.3588], ["Ge", 0.2465, 0.4952, 0.358], ["Si", 0.5014, 0.2473, 0.36], ["Ge", 0.7529, 0.0062, 0.3629], ["Si", 0.5058, 0.7561, 0.3603], ["Ge", 0.7483, 0.5022, 0.3552], ["Si", 0.1223, 0.125, 0.3136], ["Ge", 0.3778, 0.375, 0.3136], ["Si", 0.1223, 0.625, 0.3136], ["Ge", 0.3778, 0.875, 0.3136], ["Si", 0.6223, 0.125, 0.3136], ["Ge", 0.8778, 0.375, 0.3136], ["Si", 0.6223, 0.625, 0.3136], ["Ge", 0.8778, 0.875, 0.3136], ["Si", 0.0027, 0.0, 0.2688], ["Ge", 0.2472, 0.25, 0.2688], ["Si", 0.0027, 0.5, 0.2688], ["Ge", 0.2472, 0.75, 0.2688], ["Si", 0.5027, 0.0, 0.2688], ["Ge", 0.7472, 0.25, 0.2688], ["Si", 0.5027, 0.5, 0.2688], ["Ge", 0.7472, 0.75, 0.2688], ["Si", 0.1223, 0.375, 0.224], ["Ge", 0.3778, 0.125, 0.224], ["Si", 0.1223, 0.875, 0.224], ["Ge", 0.3778, 0.625, 0.224], ["Si", 0.6223, 0.375, 0.224], ["Ge", 0.8778, 0.125, 0.224], ["Si", 0.6223, 0.875, 0.224], ["Ge", 0.8778, 0.625, 0.224], ["Si", 0.0027, 0.25, 0.1792], ["Ge", 0.2472, 0.0, 0.1792], ["Si", 0.0027, 0.75, 0.1792], ["Ge", 0.2472, 0.5, 0.1792], ["Si", 0.5027, 0.25, 0.1792], ["Ge", 0.7472, 0.0, 0.1792], ["Si", 0.5027, 0.75, 0.1792], ["Ge", 0.7472, 0.5, 0.1792], ["Si", 0.1223, 0.125, 0.1344], ["Ge", 0.3778, 0.375, 0.1344], ["Si", 0.1223, 0.625, 0.1344], ["Ge", 0.3778, 0.875, 0.1344], ["Si", 0.6223, 0.125, 0.1344], ["Ge", 0.8778, 0.375, 0.1344], ["Si", 0.6223, 0.625, 0.1344], ["Ge", 0.8778, 0.875, 0.1344], ["Si", 0.0009, 0.0033, 0.0893], ["Ge", 0.2465, 0.2495, 0.0881], ["Si", 0.995, 0.5088, 0.0909], ["Ge", 0.2437, 0.7534, 0.0912], ["Si", 0.5007, 0.0029, 0.0883], ["Ge", 0.738, 0.257, 0.0891], ["Si", 0.5051, 0.4991, 0.0877], ["Ge", 0.7433, 0.7538, 0.0851], ["Si", 0.1117, 0.3809, 0.0494], ["Ge", 0.377, 0.1243, 0.0412], ["Si", 0.1279, 0.8826, 0.0454], ["Ge", 0.3724, 0.6263, 0.0484], ["Si", 0.6177, 0.3775, 0.0376], ["Ge", 0.8674, 0.1281, 0.0477], ["Si", 0.6113, 0.8813, 0.0397], ["Ge", 0.8832, 0.6319, 0.0403], ["Si", 0.9866, 0.2616, 0.0063], ["Ge", 0.2726, 0.975, 0.9917], ["Si", 0.0242, 0.7536, 0.9983], ["Ge", 0.2189, 0.523, 0.0049], ["Si", 0.4978, 0.2399, 0.9931], ["Ge", 0.7263, 0.0342, 0.9958], ["Si", 0.465, 0.7618, 0.0012], ["Ge", 0.7874, 0.474, 0.9951], ["O", 0.4003, 0.7234, 0.8017], ["N", 0.3693, 0.4505, 0.6761], ["O", 0.5337, 0.4408, 0.5681], ["N", 0.3644, 0.8455, 0.9703], ["O", 0.2939, 0.4835, 0.5696], ["Ti", 0.1961, 0.0332, 0.8755], ["N", 0.0261, 0.0661, 0.8714], ["O", 0.8551, 0.7507, 0.8438], ["O", 0.6231, 0.2316, 0.6263], ["O", 0.9755, 0.945, 0.5021], ["N", 0.4816, 0.009, 0.7799], ["Sc", 0.2846, 0.0174, 0.7655], ["Sc", 0.6503, 0.0654, 0.5989], ["N", 0.8903, 0.3655, 0.6586], ["O", 0.0508, 0.2432, 0.5697], ["Sc", 0.1825, 0.4562, 0.6739], ["O", 0.5463, 0.2513, 0.7121], ["Sc", 0.9677, 0.8916, 0.8445], ["Ti", 0.8526, 0.0077, 0.7362], ["Ti", 0.4153, 0.5522, 0.5351], ["N", 0.7983, 0.0437, 0.9449], ["N", 0.7122, 0.9196, 0.7379], ["N", 0.9121, 0.4342, 0.4692], ["N", 0.2027, 0.0067, 0.9368], ["Ti", 0.1309, 0.5, 0.7687], ["Sc", 0.9278, 0.413, 0.9037], ["Ti", 0.7, 0.8359, 0.8597], ["Sc", 0.6766, 0.5145, 0.7799], ["N", 0.9342, 0.6236, 0.7638], ["O", 0.1135, 0.1188, 0.4757], ["O", 0.8217, 0.4898, 0.8539], ["O", 0.6825, 0.9345, 0.6408], ["Sc", 0.5416, 0.5926, 0.6938], ["Sc", 0.9902, 0.7369, 0.5165], ["O", 0.5334, 0.9095, 0.8725], ["O", 0.4492, 0.7619, 0.7067], ["O", 0.882, 0.1474, 0.7834], ["Ti", 0.4618, 0.0292, 0.8398], ["O", 0.1717, 0.6182, 0.7188], ["O", 0.089, 0.6244, 0.4679], ["Sc", 0.2056, 0.3001, 0.8351], ["Sc", 0.6991, 0.3187, 0.6771], ["N", 0.0243, 0.1382, 0.7059], ["O", 0.9764, 0.5651, 0.5483], ["O", 0.3028, 0.9514, 0.8317], ["O", 0.7867, 0.5079, 0.9396], ["O", 0.0214, 0.0253, 0.6109], ["O", 0.5849, 0.1463, 0.4597], ["O", 0.3663, 0.2164, 0.6004], ["Sc", 0.0098, 0.2272, 0.6379], ["O", 0.4993, 0.9569, 0.5844], ["Sc", 0.9674, 0.089, 0.5546], ["Sc", 0.4114, 0.8319, 0.5395], ["Ti", 0.8384, 0.5175, 0.518], ["N", 0.35, 0.4126, 0.864], ["O", 0.2381, 0.4422, 0.956], ["Sc", 0.6904, 0.169, 0.9088], ["N", 0.7004, 0.6525, 0.7309], ["O", 0.4743, 0.0164, 0.6781], ["Sc", 0.2765, 0.7512, 0.6895], ["O", 0.9485, 0.8931, 0.779], ["Ti", 0.4465, 0.2936, 0.8889], ["Sc", 0.6341, 0.581, 0.5998], ["Sc", 0.899, 0.271, 0.7336], ["O", 0.5102, 0.4971, 0.7547], ["O", 0.8354, 0.2486, 0.8819], ["Ti", 0.1482, 0.2227, 0.7374], ["Sc", 0.5908, 0.077, 0.7228], ["Sc", 0.215, 0.245, 0.9366], ["O", 0.0649, 0.1821, 0.9719], ["O", 0.4692, 0.9568, 0.4948], ["O", 0.5687, 0.1823, 0.5475], ["O", 0.6487, 0.7793, 0.8085], ["O", 0.1033, 0.5521, 0.6286], ["Sc", 0.8525, 0.5472, 0.7091], ["Sc", 0.0731, 0.7564, 0.7542], ["Sc", 0.4742, 0.3721, 0.6253], ["Sc", 0.1822, 0.8008, 0.9309], ["N", 0.0051, 0.8419, 0.9552], ["O", 0.1344, 0.8538, 0.8705], ["Sc", 0.2226, 0.3064, 0.5713], ["N", 0.8167, 0.6825, 0.5013], ["O", 0.918, 0.8952, 0.6942], ["Sc", 0.9649, 0.5941, 0.8341], ["Sc", 0.5237, 0.8212, 0.7642], ["O", 0.5984, 0.3501, 0.9075], ["Sc", 0.6716, 0.5212, 0.8891], ["N", 0.3026, 0.1721, 0.8771], ["O", 0.1344, 0.6545, 0.9821], ["O", 0.5279, 0.6771, 0.9652], ["N", 0.3109, 0.6847, 0.5116], ["N", 0.7182, 0.3535, 0.5052], ["Ti", 0.2613, 0.7638, 0.8366], ["Sc", 0.9839, 0.0229, 0.94], ["Sc", 0.181, 0.9139, 0.595], ["O", 0.1723, 0.2966, 0.6413], ["Sc", 0.4106, 0.3577, 0.7294], ["O", 0.4575, 0.4625, 0.4835], ["O", 0.1121, 0.3346, 0.8952], ["O", 0.2797, 0.9622, 0.5473], ["O", 0.2306, 0.0132, 0.6468], ["Sc", 0.4717, 0.763, 0.9124], ["N", 0.6156, 0.4695, 0.6523], ["N", 0.193, 0.886, 0.7273], ["N", 0.1755, 0.157, 0.791], ["O", 0.5065, 0.6742, 0.5598], ["O", 0.0706, 0.4374, 0.8193], ["O", 0.0826, 0.7783, 0.5684], ["Sc", 0.5381, 0.2865, 0.4965], ["Sc", 0.4979, 0.8626, 0.6412], ["Sc", 0.4036, 0.0985, 0.5472], ["O", 0.3059, 0.186, 0.7196], ["O", 0.8047, 0.1406, 0.5729], ["O", 0.4055, 0.2666, 0.9523], ["O", 0.7685, 0.4002, 0.7401], ["N", 0.3196, 0.2404, 0.5121], ["N", 0.0726, 0.3807, 0.7307], ["O", 0.5455, 0.1612, 0.8633], ["Sc", 0.4113, 0.5361, 0.8129], ["O", 0.6453, 0.7114, 0.8941], ["Sc", 0.708, 0.3052, 0.569], ["O", 0.0315, 0.5622, 0.8954], ["Sc", 0.2058, 0.5145, 0.8971], ["N", 0.3056, 0.6877, 0.8896], ["Ti", 0.8839, 0.1285, 0.8434], ["Sc", 0.9272, 0.5184, 0.6151], ["Sc", 0.8043, 0.7654, 0.7735], ["Sc", 0.3454, 0.1333, 0.6586], ["O", 0.9039, 0.3573, 0.9781], ["O", 0.6058, 0.1521, 0.9744], ["Sc", 0.7585, 0.8009, 0.6742], ["O", 0.7767, 0.4829, 0.5765], ["N", 0.2948, 0.7713, 0.6218], ["O", 0.577, 0.5223, 0.8338], ["O", 0.6048, 0.7138, 0.6448], ["Sc", 0.1964, 0.6452, 0.5857], ["O", 0.7687, 0.1463, 0.7095], ["N", 0.7931, 0.9908, 0.8548], ["O", 0.6146, 0.62, 0.4583], ["N", 0.1445, 0.6732, 0.809], ["O", 0.8555, 0.6464, 0.6528], ["Sc", 0.0774, 0.9795, 0.6811], ["O", 0.2841, 0.423, 0.7781]]}, "structure_after_r2scan": {"lattice_angstrom": [[11.106, 0.0, 0.0], [0.0, 11.106, 0.0], [0.0, 0.0, 30.991]], "sites_fractional": [["Si", 0.0312, 0.0052, 0.4551], ["Ge", 0.2481, 0.2135, 0.4599], ["Si", 0.0142, 0.5088, 0.438], ["Ge", 0.2427, 0.6999, 0.4549], ["Si", 0.5222, 0.0174, 0.4482], ["Ge", 0.7957, 0.3117, 0.4528], ["Si", 0.5258, 0.5144, 0.4387], ["Ge", 0.7468, 0.713, 0.4475], ["Si", 0.1398, 0.3641, 0.4079], ["Ge", 0.3756, 0.1131, 0.4039], ["Si", 0.1325, 0.8657, 0.4095], ["Ge", 0.3777, 0.6181, 0.3993], ["Si", 0.6363, 0.369, 0.4007], ["Ge", 0.8882, 0.1279, 0.4128], ["Si", 0.6349, 0.8757, 0.408], ["Ge", 0.8833, 0.624, 0.3946], ["Si", 0.0071, 0.2486, 0.3619], ["Ge", 0.244, 0.9946, 0.3591], ["Si", 0.0094, 0.7572, 0.3578], ["Ge", 0.2455, 0.4926, 0.3576], ["Si", 0.501, 0.2464, 0.3594], ["Ge", 0.7545, 0.006, 0.3621], ["Si", 0.5065, 0.7561, 0.3602], ["Ge", 0.7464, 0.4997, 0.3548], ["Si", 0.1223, 0.125, 0.3136], ["Ge", 0.3778, 0.375, 0.3136], ["Si", 0.1223, 0.625, 0.3136], ["Ge", 0.3778, 0.875, 0.3136], ["Si", 0.6223, 0.125, 0.3136], ["Ge", 0.8778, 0.375, 0.3136], ["Si", 0.6223, 0.625, 0.3136], ["Ge", 0.8778, 0.875, 0.3136], ["Si", 0.0027, 0.0, 0.2688], ["Ge", 0.2472, 0.25, 0.2688], ["Si", 0.0027, 0.5, 0.2688], ["Ge", 0.2472, 0.75, 0.2688], ["Si", 0.5027, 0.0, 0.2688], ["Ge", 0.7472, 0.25, 0.2688], ["Si", 0.5027, 0.5, 0.2688], ["Ge", 0.7472, 0.75, 0.2688], ["Si", 0.1223, 0.375, 0.224], ["Ge", 0.3778, 0.125, 0.224], ["Si", 0.1223, 0.875, 0.224], ["Ge", 0.3778, 0.625, 0.224], ["Si", 0.6223, 0.375, 0.224], ["Ge", 0.8778, 0.125, 0.224], ["Si", 0.6223, 0.875, 0.224], ["Ge", 0.8778, 0.625, 0.224], ["Si", 0.0027, 0.25, 0.1792], ["Ge", 0.2472, 0.0, 0.1792], ["Si", 0.0027, 0.75, 0.1792], ["Ge", 0.2472, 0.5, 0.1792], ["Si", 0.5027, 0.25, 0.1792], ["Ge", 0.7472, 0.0, 0.1792], ["Si", 0.5027, 0.75, 0.1792], ["Ge", 0.7472, 0.5, 0.1792], ["Si", 0.1223, 0.125, 0.1344], ["Ge", 0.3778, 0.375, 0.1344], ["Si", 0.1223, 0.625, 0.1344], ["Ge", 0.3778, 0.875, 0.1344], ["Si", 0.6223, 0.125, 0.1344], ["Ge", 0.8778, 0.375, 0.1344], ["Si", 0.6223, 0.625, 0.1344], ["Ge", 0.8778, 0.875, 0.1344], ["Si", 0.0016, 0.0013, 0.0898], ["Ge", 0.2466, 0.2488, 0.0887], ["Si", 0.9943, 0.5078, 0.0906], ["Ge", 0.2446, 0.7514, 0.0912], ["Si", 0.5002, 0.0025, 0.0887], ["Ge", 0.7374, 0.2564, 0.0889], ["Si", 0.5039, 0.4984, 0.0873], ["Ge", 0.7427, 0.7524, 0.0855], ["Si", 0.1098, 0.376, 0.0495], ["Ge", 0.374, 0.1217, 0.0413], ["Si", 0.1245, 0.8775, 0.0454], ["Ge", 0.3703, 0.6218, 0.0468], ["Si", 0.6131, 0.3725, 0.0361], ["Ge", 0.8667, 0.124, 0.0485], ["Si", 0.609, 0.8785, 0.0403], ["Ge", 0.8777, 0.6271, 0.0393], ["Si", 0.9832, 0.2572, 0.0068], ["Ge", 0.2697, 0.9727, 0.9926], ["Si", 0.0215, 0.7457, 0.9991], ["Ge", 0.2176, 0.5118, 0.0039], ["Si", 0.4971, 0.2296, 0.9918], ["Ge", 0.7269, 0.0275, 0.9972], ["Si", 0.4633, 0.7614, 0.0011], ["Ge", 0.7811, 0.4681, 0.994], ["O", 0.3836, 0.6943, 0.8011], ["N", 0.3766, 0.4329, 0.6738], ["O", 0.5255, 0.4255, 0.5684], ["N", 0.3596, 0.8415, 0.9703], ["O", 0.2864, 0.4755, 0.565], ["Ti", 0.198, 0.0181, 0.8771], ["N", 0.0277, 0.0393, 0.8694], ["O", 0.8476, 0.7273, 0.8428], ["O", 0.6437, 0.2052, 0.6219], ["O", 0.9822, 0.9358, 0.4991], ["N", 0.4759, 0.9954, 0.7791], ["Sc", 0.2769, 0.0075, 0.7653], ["Sc", 0.6656, 0.0416, 0.5931], ["N", 0.8889, 0.3466, 0.6506], ["O", 0.0628, 0.2278, 0.5671], ["Sc", 0.1908, 0.4492, 0.6718], ["O", 0.5334, 0.2159, 0.6978], ["Sc", 0.9823, 0.854, 0.8454], ["Ti", 0.851, 0.975, 0.7358], ["Ti", 0.4137, 0.5433, 0.5339], ["N", 0.8016, 0.0359, 0.9467], ["N", 0.7132, 0.8871, 0.7328], ["N", 0.9109, 0.4312, 0.4674], ["N", 0.2045, 0.0197, 0.9385], ["Ti", 0.1052, 0.4961, 0.7623], ["Sc", 0.9212, 0.3913, 0.9049], ["Ti", 0.6975, 0.8172, 0.8588], ["Sc", 0.6816, 0.4738, 0.7786], ["N", 0.9538, 0.5921, 0.7629], ["O", 0.1204, 0.1108, 0.4744], ["O", 0.8237, 0.4643, 0.8518], ["O", 0.6997, 0.9048, 0.6329], ["Sc", 0.5486, 0.5661, 0.6944], ["Sc", 0.9946, 0.7301, 0.5147], ["O", 0.5249, 0.8939, 0.8718], ["O", 0.4521, 0.7317, 0.7094], ["O", 0.8778, 0.1137, 0.7834], ["Ti", 0.4563, 0.0204, 0.8404], ["O", 0.1791, 0.6064, 0.7207], ["O", 0.0893, 0.6194, 0.4657], ["Sc", 0.2136, 0.2883, 0.8302], ["Sc", 0.7114, 0.2914, 0.6735], ["N", 0.0323, 0.1306, 0.7018], ["O", 0.9781, 0.5581, 0.5463], ["O", 0.2958, 0.9344, 0.8298], ["O", 0.7817, 0.495, 0.9377], ["O", 0.0328, 0.012, 0.6098], ["O", 0.5835, 0.1474, 0.4578], ["O", 0.3728, 0.1965, 0.6013], ["Sc", 0.0166, 0.2158, 0.6351], ["O", 0.5085, 0.9393, 0.5812], ["Sc", 0.9843, 0.0723, 0.5517], ["Sc", 0.4194, 0.8227, 0.5351], ["Ti", 0.8391, 0.5118, 0.5167], ["N", 0.3567, 0.3936, 0.8609], ["O", 0.2321, 0.4294, 0.9545], ["Sc", 0.6932, 0.153, 0.909], ["N", 0.7114, 0.6116, 0.7336], ["O", 0.4874, 0.9771, 0.6763], ["Sc", 0.2825, 0.7392, 0.6902], ["O", 0.9351, 0.8708, 0.7793], ["Ti", 0.4502, 0.273, 0.8864], ["Sc", 0.6307, 0.5583, 0.5989], ["Sc", 0.901, 0.2338, 0.7361], ["O", 0.5176, 0.4589, 0.7526], ["O", 0.8397, 0.2242, 0.8806], ["Ti", 0.1545, 0.2201, 0.7343], ["Sc", 0.5925, 0.0502, 0.7212], ["Sc", 0.2132, 0.2322, 0.9369], ["O", 0.0585, 0.1812, 0.9708], ["O", 0.4737, 0.9535, 0.4924], ["O", 0.5779, 0.1676, 0.5459], ["O", 0.6415, 0.771, 0.8064], ["O", 0.1048, 0.5456, 0.6285], ["Sc", 0.8624, 0.5133, 0.708], ["Sc", 0.0647, 0.7569, 0.752], ["Sc", 0.4857, 0.3439, 0.6262], ["Sc", 0.1914, 0.7824, 0.936], ["N", 0.0089, 0.8315, 0.9549], ["O", 0.1492, 0.8487, 0.879], ["Sc", 0.231, 0.2947, 0.5713], ["N", 0.8198, 0.678, 0.4997], ["O", 0.9306, 0.8714, 0.6947], ["Sc", 0.9661, 0.5765, 0.8359], ["Sc", 0.5036, 0.8026, 0.767], ["O", 0.6028, 0.3314, 0.9055], ["Sc", 0.6695, 0.5011, 0.886], ["N", 0.3195, 0.1484, 0.8696], ["O", 0.132, 0.6453, 0.9835], ["O", 0.5301, 0.6783, 0.9656], ["N", 0.3162, 0.6773, 0.5081], ["N", 0.7215, 0.347, 0.5047], ["Ti", 0.2541, 0.7559, 0.8389], ["Sc", 0.9847, 0.0112, 0.9401], ["Sc", 0.1931, 0.8999, 0.595], ["O", 0.1739, 0.2955, 0.639], ["Sc", 0.4134, 0.3309, 0.7257], ["O", 0.4614, 0.4574, 0.4825], ["O", 0.1182, 0.3106, 0.891], ["O", 0.2885, 0.9489, 0.5465], ["O", 0.2419, 0.997, 0.6471], ["Sc", 0.4706, 0.745, 0.9107], ["N", 0.6241, 0.4447, 0.6518], ["N", 0.1953, 0.8751, 0.7269], ["N", 0.1605, 0.1507, 0.7861], ["O", 0.5068, 0.6629, 0.5596], ["O", 0.107, 0.4538, 0.8213], ["O", 0.0896, 0.7704, 0.5664], ["Sc", 0.5408, 0.2826, 0.4982], ["Sc", 0.5067, 0.8352, 0.6357], ["Sc", 0.4115, 0.0868, 0.5464], ["O", 0.3075, 0.1584, 0.7185], ["O", 0.8191, 0.1212, 0.5668], ["O", 0.4067, 0.2523, 0.9497], ["O", 0.7745, 0.3652, 0.7373], ["N", 0.3279, 0.2301, 0.5117], ["N", 0.0577, 0.3723, 0.7272], ["O", 0.5556, 0.1441, 0.8612], ["Sc", 0.4117, 0.5066, 0.8079], ["O", 0.6351, 0.6881, 0.8909], ["Sc", 0.7274, 0.2844, 0.5673], ["O", 0.0254, 0.5368, 0.8967], ["Sc", 0.202, 0.4931, 0.8934], ["N", 0.2979, 0.6687, 0.8907], ["Ti", 0.884, 0.0975, 0.8437], ["Sc", 0.9299, 0.5045, 0.6128], ["Sc", 0.7933, 0.7378, 0.7733], ["Sc", 0.3687, 0.1058, 0.6597], ["O", 0.8969, 0.3498, 0.9786], ["O", 0.6053, 0.1407, 0.9744], ["Sc", 0.7678, 0.7795, 0.671], ["O", 0.7768, 0.4735, 0.5745], ["N", 0.3021, 0.7552, 0.6219], ["O", 0.5779, 0.5032, 0.8304], ["O", 0.6107, 0.6888, 0.646], ["Sc", 0.1975, 0.6343, 0.5848], ["O", 0.7686, 0.1193, 0.7096], ["N", 0.7894, 0.9654, 0.8564], ["O", 0.6162, 0.6174, 0.4561], ["N", 0.1074, 0.7156, 0.8158], ["O", 0.863, 0.6241, 0.6545], ["Sc", 0.0824, 0.9709, 0.6784], ["O", 0.2849, 0.3843, 0.7712]]}, "definitions": "The barrier for holes is the channel's valence edge less the insulator's, and that for electrons is the insulator's conduction edge less the channel's. By our own rule, the glass's valence edge passes over one filled level for every 20 anions, which in oxides usually puts it 0.2 to 0.7 eV under the highest, and with nitrogen can put it further. Its conduction edge passes over up to as many empty levels that are spread over fewer than ten atoms.", "run_times": ["r²SCAN and HSE06 on the channel's crystal in our DFT code (8 atoms): 40 s on 16 vCPUs (AMD EPYC).", "melt, quench and vibrations of the glass with PET-MAD, 6 runs (110 atoms): 1,039 to 2,743 s each on 4 vCPUs (AMD EPYC, Intel Xeon).", "r²SCAN relaxation of the glass in our DFT code, 6 runs (110 atoms): 439 to 828 s each on 16 vCPUs (Intel Xeon).", "levels of the glass in our DFT code, once with HSE06 and twice with dielectric-dependent PBE0, 6 runs (110 atoms): 447 to 686 s each on 16 vCPUs (AMD EPYC, Intel Xeon).", "melt and quench of the insulator on the channel with PET-MAD, 10 runs (231 atoms): 838 to 1,572 s each on 16 vCPUs (AMD EPYC, Intel Xeon).", "r²SCAN relaxation of the stack in our DFT code, 10 runs (231 atoms): 245 to 659 s each on 16 vCPUs (AMD EPYC, Intel Xeon)."]}